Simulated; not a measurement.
{"formula": "CoSi2", "space_group": "Fm-3m", "property": "Bader charges", "method": {"name": "r²SCAN, with Bader's analysis of the density", "program": "our DFT code", "known_error": "In our tests on over 100 crystals, our DFT code's and VASP's mean charges of an element differed by 0.01 e in the median, and by about 0.3 e at most, in perchlorates, where our DFT code's match a calculation with all the electrons."}, "notes": ["A Bader charge is not an oxidation state: in a salt it's usually smaller, and in an alloy it also counts how the atoms share the space.", "Our own script averages the atoms' charges, and gives any maximum of the density on a bond between two like atoms of a non-metal or metalloid to those atoms.", "Electrons between the atoms, as in an electride, count as an atom's unless the density has a maximum there."], "structure": {"cell": {"a": 5.315}, "sites": [["Co", "4a", 0, 0, 0], ["Si", "8c", 0.25, 0.25, 0.25]], "relaxed_in": "r²SCAN", "starting_structure": "a measured one from the Crystallography Open Database"}, "values": {"mean_charges_e": {"Co": -1.13, "Si": 0.57}, "mean_basin_volumes_Å3": {"Co": 13.3, "Si": 12.1}}, "ground_state": {"method": "r²SCAN", "program": "our DFT code", "energy_above_hull_meV_per_atom": 0, "magnetic_order": "none"}, "run_times": {"this_property": ["Our DFT code, r²SCAN single point with Bader charges (3 atoms, 18×18×18 k-mesh): 6 s on 4 vCPUs (AMD EPYC)."]}}